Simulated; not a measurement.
{"formula": "GaCl2", "space_group": "Pnna", "property": "large polarons", "method": {"name": "r²SCAN+rVV10, by Fröhlich's model and Feynman's solution of it, from the band masses, the Born charges and the vibrations at Γ, with the response to a field in r²SCAN", "program": "dft", "known_error": "In our tests on six simple semiconductors and halides, the electrons' coupling lay within 20% of the value that follows from measurements in five (listed by Devreese, arXiv:cond-mat/0004497) and was half of it in CuCl (whose measured phonon we took from memory), and holes, edges of d or f bands and compounds of Pb, Bi or Po weren't tested."}, "notes": ["Masses are in electron masses, at the polar phonons' energy from each band edge, and α is the Fröhlich coupling. The model leaves out short-range forces, which can trap a carrier whatever its α.", "Here k is in the reciprocal vectors of the cell that is given.", "The remaining notes are on the crystal's structure and ground state.", "A real form can lie above another if it is made at high pressure or temperature. DFT can also misrank two forms, as r²SCAN puts rutile above anatase, and hcp Co above bcc.", "The gap of a halide in r²SCAN+rVV10 is typically 25 to 35% too narrow, by our tests."], "caution": "The crystal's structure or ground state is in some doubt; see the notes after the results.", "structure": {"cell": {"a": 7.139, "b": 9.377, "c": 9.414}, "sites": [["Ga", "4c", 0.25, 0, 0.1818], ["Ga", "4d", 0.6697, 0.25, 0.25], ["Cl", "8e", 0.0066, 0.046, 0.3155], ["Cl", "8e", 0.1643, 0.6814, 0.4489]], "relaxed_in": "r²SCAN+rVV10", "starting_structure": "a measured one from the Crystallography Open Database"}, "values": {"electron_frohlich_coupling": 6.45, "electron_polaron_binding_meV": null, "electron_polaron_mass_m_e": null, "hole_frohlich_coupling": null, "hole_polaron_binding_meV": null, "hole_polaron_mass_m_e": null, "mean_longitudinal_polar_phonon_meV": 18}, "ground_state": {"method": "r²SCAN+rVV10", "program": "dft", "energy_above_hull_meV_per_atom": 30, "magnetic_order": "none"}, "notes_on_the_results": {"notes": ["ε∞ is 3.45 and ε₀ is 17.7, and 1/ε∞ − 1/ε₀, as a mean over directions, is 0.233. The longitudinal polar modes that screen most lie between 10 and 48 meV. One mean stands for them only roughly.", "Electrons, at Γ: the conductivity mass is 0.91, and α uses ⟨√m⟩² = 0.91. Summed over the polar modes, α is 6.45, and with a mean phonon of 18 meV the length √(ħ/2mω) is 15.4 Å. The polaron is bound by 129 meV, and its mass is 8.7. The polaron's binding and mass count as no value, since so strongly coupled a carrier may well trap itself and hop, which a large polaron's model doesn't describe.", "Holes, at a point near k = (0, 0.22, 0): the conductivity mass is 2.2, and α uses ⟨√m⟩² = 3.7. Summed over the polar modes, α is 12.94, and with a mean phonon of 18 meV the length √(ħ/2mω) is 7.6 Å. The polaron is bound by 366 meV, and its mass is 1900. With the band's anisotropy, the coupling adds to the polaron's mass, to first order, as α = 20.06 would in a round band. By direction and band, the masses run from about 0.81 to 38 or more, so one mass stands for them only roughly. The polaron's binding and mass are unsure, since so strongly coupled a carrier may well trap itself and hop, which a large polaron's model doesn't describe. None of these numbers for the holes counts as a value, since in some directions their band turns back short of the energy at which its mass is fitted, so that the fitted masses jump from one direction to the next.", "Each band within 0.12 eV of an edge is calculated out to 0.4 Å⁻¹ from it, and interpolated smoothly between the calculated directions. The conductivity mass is from the carriers' mean squared speed in those bands, by Boltzmann's weights. Their kT is set to two fifths of the phonons' energy, so that a parabolic band's current would be carried at that energy.", "For the coupling and the range of masses, a band is taken as a parabola in each direction, which understates α and the polaron's mass where it flattens further out. Where it doesn't reach the phonons' energy, the parabola is fitted where it comes nearest to that, and is rough. In the coupling, a split-off band counts by its Boltzmann factor at 300 K, or is left out if it's over 0.04 eV away and flat in some direction. A polaron's mass is the conductivity mass times the factor that Feynman's whole solution gives for the ellipsoid that best fits its band.", "The remaining notes are on the crystal's structure and ground state.", "Its volume ends 6% smaller than in the measured structure from which it began, which is beyond the usual error.", "The crystal lies 30 meV per atom above another structure of this formula, one built by analogy with a form of GaBrCl, in space group C2/m."]}, "run_times": {"this_property": ["r²SCAN+rVV10 finite-difference Γ-point phonons with their ground state (24 atoms, 16 k-points): 1.8 min on 16 vCPUs (AMD EPYC).", "r²SCAN DFPT permittivity and Born charges with their ground state (24 atoms, 16 k-points, further k-points of its own for the field's response): 28 s on 16 vCPUs (AMD EPYC).", "r²SCAN+rVV10 single point with band energies, 2 runs (24 atoms, 16 k-points): 16 s (bands at 56 k-points) and 27 s (bands at 99 k-points) on 16 vCPUs (AMD EPYC).", "r²SCAN+rVV10 single point with band energies (24 atoms, 16 k-points, bands at 1 k-point): 12 s on 4 vCPUs (AMD EPYC).", "Together these used 48 vCPU-minutes."]}}